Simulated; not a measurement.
{"formula": "Sr8In2Ge", "space_group": "C2/m", "property": "electric field gradients and quadrupole couplings", "method": {"name": "r²SCAN", "program": "dft", "known_error": "In our tests on 74 crystals, none a known magnet or with a U, 83 quadrupole couplings lay typically 10% from the measured ones, but small ones can be far off, and in four salts with nearly degenerate d orbitals Fe's Mössbauer splittings were mostly 1.6 to 3 times too large."}, "notes": ["The gradients are for atoms at rest. Vzz is the tensor's principal value of largest size. A coupling is the size of eQVzz/h, for the isotope's tabulated quadrupole moment Q (Stone, IAEA, INDC(NDS)-0833, 2021). A site's number counts its element's sites in the structure's order.", "Spin–orbit coupling is left out, which can move the gradients at and beside In. In our tests it moved some heavy elements' by next to nothing, and Bi's in Bi₂Se₃ by over half.", "The gradients are those of the magnetic state, whose order, uneven filling of the orbitals or slight distortion can give a site a gradient or an asymmetry that the structure's symmetry forbids. Where it makes a site's atoms differ, the largest is given. An NQR line leaves out the hyperfine field of that order, which would split it."], "caution": "Some of these results are doubtful; see the notes after them.", "structure": {"cell": {"a": 20.401, "b": 5.745, "c": 7.877, "beta": 108.9}, "sites": [["Sr", "4i", 0.0944, 0, 0.4272], ["Sr", "4i", 0.1588, 0, 0.9575], ["Sr", "4i", 0.2894, 0, 0.6941], ["Sr", "4i", 0.4745, 0, 0.2054], ["In", "4i", 0.321, 0, 0.2988], ["Ge", "2a", 0, 0, 0]], "relaxed_in": "r²SCAN", "starting_structure": "a guess, made by putting other elements into a known structure and scaling its cell"}, "values": {"sites": {"Sr1": {"Vzz_1e21_V_per_m2": -4.67, "asymmetry": 0.89, "isotope": "87Sr", "quadrupole_coupling_size_MHz": 34.4, "highest_NQR_line_MHz": 5.35}, "Sr2": {"Vzz_1e21_V_per_m2": -2.01, "asymmetry": 0.44, "isotope": "87Sr", "quadrupole_coupling_size_MHz": 14.8, "highest_NQR_line_MHz": 2.43}, "Sr3": {"Vzz_1e21_V_per_m2": 2.63, "asymmetry": 0.46, "isotope": "87Sr", "quadrupole_coupling_size_MHz": 19.4, "highest_NQR_line_MHz": 3.18}, "Sr4": {"Vzz_1e21_V_per_m2": 3.51, "asymmetry": 0.4, "isotope": "87Sr", "quadrupole_coupling_size_MHz": 25.9, "highest_NQR_line_MHz": 4.26}, "In": {"Vzz_1e21_V_per_m2": -9.09, "asymmetry": 0.72, "Vzz_axis": "along b", "isotope": "115In", "quadrupole_coupling_size_MHz": 170, "highest_NQR_line_MHz": 27.1}, "Ge": {"Vzz_1e21_V_per_m2": -3.72, "asymmetry": 0.53, "isotope": "73Ge", "quadrupole_coupling_size_MHz": 17.6, "highest_NQR_line_MHz": 2.87}}}, "ground_state": {"method": "r²SCAN", "program": "dft", "energy_above_hull_meV_per_atom": 38, "magnetic_order": "ferromagnetic"}, "notes_on_the_results": {"notes": ["By Löwdin's projections, In's p orbital along the axis of Vzz holds 0.99 electrons, and the two across it 0.88 each on average. These counts move charge from anions to cations, so they compare only between sites with like neighbours, and to about 0.03 electron. In our tests an imbalance of under 0.2 electron followed the gradient poorly.", "At Sr1, Sr2, Sr3, Sr4 and Ge, a coarser mesh of k-points may change the gradient by up to a quarter, or by 0.04 × 10²¹ V/m² where it is small.", "Where the asymmetry is near 1, Vzz's sign and axis say little.", "The remaining notes are on the crystal's structure and ground state.", "DFT often gives a metal weak moments that the real one lacks, so this one's may not be real."]}, "run_times": {"this_property": ["r²SCAN single point with electric field gradients, 2 runs (11 atoms, spin-polarised): 64 s (200 k-points) and 2.4 min (450 k-points) on 16 vCPUs (AMD EPYC).", "r²SCAN single point (11 atoms, 200 k-points, spin-polarised): 75 s on 16 vCPUs (AMD EPYC).", "Together these used 75 vCPU-minutes."]}}